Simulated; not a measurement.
{"formula": "La2Ni4Cu5", "space_group": "Fmmm", "property": "optical response and colour of a metal", "method": {"name": "r²SCAN", "program": "dft", "known_error": "In our tests on 21 metals, its reflectance near 633 nm missed the measured one by 4 percentage points in the median, but by 19 to 28 in copper, TiN and AuAl₂, and in an earlier test by 38 in VN."}, "notes": ["The spectrum is that of independent particles, without local fields or spin–orbit coupling. The free electrons' damping isn't calculated, but taken as 0.1 eV. The transitions between bands are smeared by 0.1 eV, and their lifetimes, which would smooth peaks and dips, are left out.", "A reflectance is a flat surface's at normal incidence, and the colour is that of its mirror reflection in daylight. They and ε are means over polarisations. The film is free-standing and has that mean ε, and the sunlight is AM1.5G. The sphere is far smaller than the wavelength, and a value for a range is a mean over photon energy.", "r²SCAN puts the filled d bands of Cu too high, so any transitions from them begin too low, in a true metal by some tenths of an eV. r²SCAN misplaces the f levels of La, so the transitions from or to them are unreliable.", "The lowest plasmon is taken as the first energy at which ε₁ rises through zero with an ε₂ under 2, or under 5 if that zero is sharp. The strongest peak of energy loss can lie far higher. Over 8 eV ε₁ often grazes zero, so the plasmon can be many eV wide, and another zero could have counted. Its energy hasn't been tested against measurement."], "structure": {"cell": {"a": 4.917, "b": 8.799, "c": 15.903}, "sites": [["La", "8i", 0, 0, 0.3633], ["Ni", "16m", 0, 0.169, 0.125], ["Cu", "4a", 0, 0, 0], ["Cu", "8e", 0.25, 0.25, 0], ["Cu", "8f", 0.25, 0.25, 0.25]], "relaxed_in": "r²SCAN", "starting_structure": "a calculated one from the Alexandria database"}, "values": {"unscreened_plasma_energy_of_free_electrons_eV": 3.25, "least_unscreened_plasma_energy_over_polarisations_eV": 2.87, "polarisation_of_plasmon_and_onset": "along c", "lowest_plasmon_eV": 10.34, "interband_onset_eV": null, "reflectance_percent": {"450 nm": 54, "550 nm": 56, "633 nm": 60, "650 nm": 61}, "permittivity_at_633_nm": {"ε1": -7.0, "ε2": 18}, "interband_ε2": {"0.5 eV": 89, "0.75 eV": 56, "1 eV": 43, "1.25 eV": 37, "1.5 eV": 26, "2 eV": 17, "3 eV": 10, "5 eV": 6.3}, "plasmonic_quality_−ε1/ε2_at_633_nm": 0.38, "colour_CIELAB": {"L*": 80, "a*": 1, "b*": 3, "C*": 3}, "sunlight_absorbed_by_an_opaque_piece_percent": 37, "daylight_through_a_10_nm_film_percent": 26, "width_of_hyperbolic_range_eV": 0.0, "absorption_of_a_small_sphere_in_water_um2_per_um3": {"400 to 700 nm": 19, "700 to 1350 nm": 4.7}, "mean_interband_ε2_from_800_to_2500_nm": 47}, "ground_state": {"method": "r²SCAN", "program": "dft", "energy_above_hull_meV_per_atom": 78, "magnetic_order": "none"}, "notes_on_the_results": {"notes": ["The free electrons' plasma energy is 3.25 eV (2.9 along a, 2.9 along b and 3.9 along c). The plasmon is given for light polarised along c, where the crystal conducts best. That polarisation's ε₁ first rises through zero at 8.10 eV, but with an ε₂ of 2.2 that is too damped to count as a plasmon. With such a loss a zero counts only if its width is under a fifth of its energy, and this one's width is 2.39 eV. The lowest zero that is sharp, or has little loss, is the plasmon at 10.34 eV.", "For light polarised along c, the ε₂ of the transitions between bands is already over 1 at 0.3 eV, the lowest energy that is looked at, so no onset is given. A clear window, in which it stays under 1 just above the plasmon, is looked for only where the plasmon lies under 5 eV.", "At 633 nm, depending on the polarisation, it reflects 65% along a, 59% along b and 57% along c, a contrast of 8 points.", "The absorption of a small sphere of it in water has no strong, clear peak between 0.5 and 5 eV, but rises to 83 μm² per μm³ by 5 eV. The sphere's plasmon needs ε₁ near −3.5 and a small ε₂.", "From 0.35 eV to 1.12 eV, ε₁ is negative for one polarisation and positive for another, and that is the widest of several such stretches. But to count as hyperbolic it has to be larger in size than ε₂ in both, and no such range is 0.05 eV wide. Within that stretch it comes nearest at 0.47 eV, where ε is 14 + 95i along a, 0.86 + 71i along b and −64 + 137i along c."]}, "run_times": {"this_property": ["r²SCAN single point with independent-particle optics (11 atoms, 375 k-points, 192 bands, k·p interpolation between the k-points): 3.6 min on 4 vCPUs (Intel Xeon)."]}}